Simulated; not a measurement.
{"material": "amorphous Ti₆₁Bi₃₉ oxide", "nominal_atomic_percent": {"Bi": 13.9, "O": 64.35, "Ti": 21.75}, "how_its_cells_were_made": "The learned potential PET-MAD-S 1.6 cooled 6 melts of about 101 atoms (starting temperature 3400 to 4200 K) at 76 to 93 K/ps, with its pressure corrected to DFT's, to 45% of their starting temperature, and then to 300 K in a few ps. VASP, in r²SCAN+rVV10 without spin, then relaxed each glass's atoms and volume at 0 K. Springs kept the hot anions from pairing. So fast a quench leaves more disorder than a real glass has, and the composition may really crystallise or unmix.", "cell": "Number 1 of 6. One cell's values scatter about the glass's.", "atoms_in_the_cell": {"Bi": 14, "O": 65, "Ti": 22}, "structure": {"method": "A learned potential's quench, last relaxed in r²SCAN+rVV10 by our DFT code.", "cubic_cell_side_angstrom": 11.042, "positions_angstrom": {"Bi": [[7.47, 1.39, 9.59], [3.05, 10.55, 9.71], [9.34, 8.34, 5.41], [1.13, 2.13, 8.77], [3.39, 10.93, 5.89], [1.12, 0.46, 2.9], [2.51, 4.11, 2.48], [3.99, 3.89, 6.42], [10.0, 4.1, 10.6], [6.23, 9.44, 7.98], [5.67, 8.82, 4.22], [5.87, 6.69, 1.07], [8.11, 7.34, 9.77], [8.85, 4.12, 4.03]], "O": [[9.65, 6.13, 10.53], [3.27, 1.76, 9.78], [7.94, 7.54, 0.91], [5.05, 6.4, 6.76], [0.95, 6.64, 9.37], [6.04, 3.11, 10.49], [3.72, 10.19, 0.78], [10.08, 10.42, 1.25], [8.4, 8.78, 3.48], [11.01, 1.99, 1.75], [6.55, 2.56, 7.91], [0.01, 7.72, 4.25], [9.31, 0.78, 3.39], [3.56, 6.78, 0.86], [1.41, 0.97, 4.98], [0.93, 6.03, 0.94], [3.74, 8.24, 5.18], [5.66, 10.57, 6.28], [9.82, 10.58, 5.7], [7.12, 8.0, 6.2], [7.47, 5.41, 7.67], [4.49, 10.85, 3.82], [4.01, 9.14, 7.72], [2.02, 0.4, 7.75], [2.55, 4.46, 10.28], [3.54, 6.79, 8.97], [10.89, 1.62, 6.85], [7.52, 1.36, 5.12], [4.7, 4.18, 8.62], [5.58, 1.0, 1.26], [10.23, 5.15, 2.89], [5.82, 8.38, 10.64], [1.79, 8.37, 0.04], [8.66, 5.72, 5.48], [8.82, 3.14, 6.35], [1.3, 9.39, 5.88], [7.55, 0.2, 7.75], [4.29, 3.57, 1.06], [6.82, 4.55, 2.09], [10.78, 4.33, 8.61], [11.04, 4.63, 6.24], [6.18, 4.3, 5.43], [9.89, 8.73, 10.36], [10.47, 7.91, 1.7], [8.42, 3.64, 9.25], [10.46, 2.73, 4.46], [9.65, 1.07, 10.38], [5.54, 2.68, 3.21], [1.88, 6.33, 3.59], [6.66, 5.72, 10.19], [1.18, 0.11, 10.57], [10.74, 10.29, 8.39], [8.06, 2.36, 1.19], [10.04, 6.71, 7.5], [5.63, 10.82, 9.8], [7.47, 10.16, 1.05], [6.31, 6.5, 4.1], [5.06, 8.61, 2.12], [2.79, 1.75, 2.48], [1.96, 6.78, 6.55], [2.24, 8.89, 3.01], [2.23, 3.56, 4.61], [4.1, 5.05, 3.48], [2.06, 3.2, 7.23], [4.58, 1.85, 6.17]], "Ti": [[0.25, 6.54, 2.72], [9.24, 4.55, 7.23], [0.53, 5.95, 7.62], [5.74, 10.0, 0.47], [10.56, 10.55, 10.28], [6.55, 4.34, 8.94], [0.1, 7.45, 10.99], [3.64, 7.41, 7.21], [4.03, 3.33, 10.26], [0.88, 2.98, 5.64], [5.77, 4.67, 3.68], [8.82, 8.97, 1.74], [9.35, 1.26, 5.2], [0.38, 10.77, 6.8], [9.45, 1.14, 1.59], [2.55, 6.31, 10.37], [4.54, 1.21, 2.72], [3.12, 8.56, 1.49], [6.29, 2.91, 1.34], [6.43, 1.3, 6.54], [1.89, 7.88, 4.71], [6.78, 6.18, 5.96]]}}, "density": {"method": "The volume that VASP's r²SCAN+rVV10 gave after the learned potential's quench.", "known_error": "It was 4% from the measured density (root mean square) in 45 oxide glasses and dense films.", "g_per_cm3": 6.19}, "thermal_conductivity": {"method": "Calculated by the harmonic theory of Allen and Feldman, in r²SCAN+rVV10 without spin, by our plane-wave PAW DFT code. That relaxed the cell's atoms again at its volume, to 0.003 eV/Å, and found its force constants by perturbation theory, at 500 eV and Γ. They were interpolated to 4×4×4 wavevectors, with the long-ranged forces of the Born charges. A mode's diffusivity sums its couplings to the others by the heat flux, and we gave that sum's delta function a Gaussian's standard deviation of 1 meV, which is four spacings of the lower half of the modes. The modes have Bose–Einstein statistics, and the structure is frozen at every temperature. Anharmonicity, the long free paths of sound waves, any electrons' heat and a film's interfaces are left out.", "known_error": "It usually reads low, and it failed its check on films. For about 55 bulk oxide glasses at room temperature, it gave a median 0.8 of the measured value, and 0.65 to 1.1 for eight in ten. About a quarter of those were measured as diffusivities, which we multiplied by our own heat capacities. For 19 oxide and nitride films the median was 0.8 too, but that range was 0.5 to 1.6, and it predicted the changes between one laboratory's films no better than assuming none. In–Zn and In–Ga–Zn oxides read 0.45 to 0.75, and no oxide of Hf or Zr could be checked. Other temperatures are nearly unchecked, and the cold values can be much lower still, as Si₃N₄'s was at 100 K.", "at_300_k_w_per_m_k": 0.819, "along_x_y_and_z_at_300_k_w_per_m_k": [0.855, 0.765, 0.837], "by_temperature_w_per_m_k": {"100 K": 0.384, "150 K": 0.55, "200 K": 0.671, "250 K": 0.758, "300 K": 0.819, "400 K": 0.896, "500 K": 0.939, "600 K": 0.964}}, "dielectric_response": {"method": "Perturbation theory in r²SCAN+rVV10 by our DFT code, on a shifted 2×2×2 mesh, with the ions' part from the harmonic modes at Γ. One soft mode can dominate that part in a cell.", "known_error": "These weren't themselves checked against measurements. In 356 oxide cells both constants were a median 2% above those of a method in VASP, whose static constant erred by about 25% against measured oxides. That one was 1.6 to 1.8 times too high for five of nine films with much La or Zr, and only 0.4 to 0.6 of the four highest measured constants, those of Nb₂O₅, SrTa₂O₆, LaLuO₃ and a bismuth borate.", "electronic_dielectric_constant": 5.58, "static_dielectric_constant": 42.4, "mean_born_charges_e": {"Bi": 4.58, "O": -2.71, "Ti": 5.1}}, "run_times": ["r²SCAN+rVV10 relaxation, perturbation theory with a field and Allen–Feldman sums in our DFT code (101 atoms): 666 s on 16 vCPUs (AMD EPYC)."]}